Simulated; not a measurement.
{"formula": "Cu2MgAlSe4", "space_group": "I-42m", "property": "electric field gradients and quadrupole couplings", "method": {"name": "r²SCAN", "program": "dft", "known_error": "In our tests on 74 crystals, none a known magnet or with a U, 83 quadrupole couplings lay typically 10% from the measured ones, but small ones can be far off, and in four salts with nearly degenerate d orbitals Fe's Mössbauer splittings were mostly 1.6 to 3 times too large."}, "notes": ["The gradients are for atoms at rest. Vzz is the tensor's principal value of largest size. A coupling is the size of eQVzz/h, for the isotope's tabulated quadrupole moment Q (Stone, IAEA, INDC(NDS)-0833, 2021).", "The gradients are those of the magnetic state, whose order, uneven filling of the orbitals or slight distortion can give a site a gradient or an asymmetry that the structure's symmetry forbids. Where it makes a site's atoms differ, the largest is given. An NQR line leaves out the hyperfine field of that order, which would split it."], "caution": "Some of these results are doubtful; see the notes after them.", "structure": {"cell": {"a": 5.645, "c": 11.297}, "sites": [["Cu", "4d", 0, 0.5, 0.25], ["Mg", "2a", 0, 0, 0], ["Al", "2b", 0, 0, 0.5], ["Se", "8i", 0.2376, 0.2376, 0.3698]], "relaxed_in": "r²SCAN", "starting_structure": "a calculated one from the Alexandria database"}, "values": {"sites": {"Cu": {"Vzz_1e21_V_per_m2": 1.75, "asymmetry": 0.0, "Vzz_axis": "along c", "isotope": "63Cu", "quadrupole_coupling_size_MHz": 9.32, "highest_NQR_line_MHz": 4.66}, "Mg": {"Vzz_1e21_V_per_m2": 0.31, "asymmetry": 0.0, "isotope": "25Mg", "quadrupole_coupling_size_MHz": 1.5, "highest_NQR_line_MHz": 0.451}, "Al": {"Vzz_1e21_V_per_m2": -0.4, "asymmetry": 0.0, "isotope": "27Al", "quadrupole_coupling_size_MHz": 1.42, "highest_NQR_line_MHz": 0.427}, "Se": {"Vzz_1e21_V_per_m2": -9.46, "asymmetry": 0.59}}}, "ground_state": {"method": "r²SCAN", "program": "dft", "energy_above_hull_meV_per_atom": 33, "magnetic_order": "ferromagnetic", "kind_of_order_is_decided_in_this_method": false}, "notes_on_the_results": {"notes": ["By Löwdin's projections, Cu's d orbitals hold 9.72 electrons, and dxy + dx²−y² − (dxz + dyz)/2 − dz² is +0.05, with z along the axis of Vzz. These counts move charge from anions to cations, so they compare only between sites with like neighbours, and to about 0.03 electron. A positive imbalance makes Vzz more positive, but uneven p orbitals, which aren't counted, often outweigh it.", "At Mg, Al and Se, a coarser mesh of k-points may change the gradient by up to a quarter, or by 0.04 × 10²¹ V/m² where it is small.", "The remaining notes are on the crystal's structure and ground state.", "The magnetic order is undecided, since the lowest states are too close to rank with confidence. DFT often gives a metal weak moments that the real one lacks, so this one's may not be real."]}, "run_times": {"this_property": ["r²SCAN single point with electric field gradients, 2 runs (8 atoms, spin-polarised): 58 s (1,024 k-points) and 98 s (2,304 k-points) on 16 vCPUs (AMD EPYC).", "r²SCAN single point (8 atoms, 600 k-points, spin-polarised): 2.4 min on 4 vCPUs (AMD EPYC).", "Together these used 51 vCPU-minutes."]}}